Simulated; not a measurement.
{"formula": "V6Cr5Fe", "space_group": "Immm", "property": "Bader charges", "method": {"name": "r²SCAN, with Bader's analysis of the density", "program": "our DFT code", "known_error": "In our tests on over 100 crystals, our DFT code's and VASP's mean charges of an element differed by 0.01 e in the median, and by about 0.3 e at most, in perchlorates, where our DFT code's match a calculation with all the electrons."}, "notes": ["A Bader charge is not an oxidation state: in a salt it's usually smaller, and in an alloy it also counts how the atoms share the space.", "Our own script averages the atoms' charges, and gives any maximum of the density on a bond between two like atoms of a non-metal or metalloid to those atoms.", "Electrons between the atoms, as in an electride, count as an atom's unless the density has a maximum there.", "The remaining notes are on the crystal's structure and ground state.", "r²SCAN puts the magnetic metals Cr, Fe and Co too low in energy beside many of their compounds, so one that has been made can seem unstable, most of all where that element is among its competing phases.", "r²SCAN can give a metal moments that are too large, or that the real one lacks, and can choose the wrong order."], "values": {"mean_charges_e": {"V": 0.52, "Cr": -0.41, "Fe": -1.09}, "mean_basin_volumes_Å3": {"V": 11.3, "Cr": 13.7, "Fe": 15.4}}, "structure": {"cell": {"a": 4.158, "b": 5.872, "c": 12.423}, "sites": [["V", "4g", 0, 0.2497, 0], ["V", "8l", 0, 0.2503, 0.3332], ["Cr", "2b", 0, 0.5, 0.5], ["Cr", "4i", 0, 0, 0.1665], ["Cr", "4j", 0.5, 0, 0.3343], ["Fe", "2c", 0.5, 0.5, 0]], "relaxed_in": "r²SCAN", "starting_structure": "a calculated one from the Alexandria database"}, "ground_state": {"method": "r²SCAN", "program": "our DFT code", "energy_above_hull_meV_per_atom": 12, "magnetic_order": "ferrimagnetic"}, "run_times": {"this_property": ["Our DFT code, r²SCAN single point with Bader charges (12 atoms, 560 k-points, spin-polarised): 50 s on 16 vCPUs (AMD EPYC)."]}}